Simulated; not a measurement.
{"formula": "SrCa3Ge2", "space_group": "Pmc2_1", "property": "point defect", "of": {"defect": "Ca vacancy", "site": ["Ca", "2b", 0.5, 0.1798, 0.6684]}, "method": {"name": "HSE06 supercell at one k-point, with the atoms held where r²SCAN left them after a search in PBEsol, and corrected for its size", "program": "VASP 6.6.1, with our DFT code for the band gap and the permittivities, our DFT code for the step to the valence-band top, and pydefect 0.10.1 for the correction", "known_error": "This sort of defect wasn't checked systematically, but donors' levels deeper than 0.1 eV were 0.3 eV from measured ones on average, and anion vacancies' 0.5 eV. Any check of this hybrid's levels against measurement, here or in the notes, used r²SCAN's step from the supercell's highest filled level to the valence-band top. None was repeated with the hybrid's own step, which is used here. That step is calculated in our DFT code, and is taken to be the same in VASP."}, "caution": "Some of these results are doubtful; see the notes after them.", "values": {"host_band_gap_eV": 0.82, "stable_charges": [2, -2], "further_charges_may_be_stable": true, "transition_levels": [{"charges": "+2/-2", "above_valence_band_eV": 0.11, "below_conduction_band_eV": 0.71}]}, "structure": {"cell": {"a": 4.894, "b": 9.051, "c": 7.909}, "sites": [["Sr", "2a", 0, 0.071, 0], ["Ca", "2a", 0, 0.33, 0.3693], ["Ca", "2b", 0.5, 0.1798, 0.6684], ["Ca", "2b", 0.5, 0.4262, 0.0429], ["Ge", "2a", 0, 0.3563, 0.7557], ["Ge", "2b", 0.5, 0.1489, 0.2795]], "relaxed_in": "r²SCAN", "starting_structure": "a calculated one from the Alexandria database"}, "ground_state": {"method": "r²SCAN", "program": "our DFT code", "energy_above_hull_meV_per_atom": 6, "magnetic_order": "none"}, "notes_on_the_results": {"notes": ["Charges from +4 to −2 were calculated, in a supercell of 48 atoms whose images lie 12.0 Å apart. There, at one mean-value k-point, away from Γ, VASP relaxed 31 defect structures with PBEsol, and then, with r²SCAN, the best at each charge that the defect held. A relaxation stops, often at its first step in the second functional, once it is predicted to gain under 4 meV more in the first or 8 meV in the second, and that gain is counted. One that runs out of steps may have up to 50 meV left. The size correction (after Kumagai and Oba) uses a static permittivity of 23 to 26 by axis. Of three sites it is on the one that is lowest at a charge of −2, by 0.02 and 0.25 eV in PBEsol. Its other charges were started only there, and on another site its levels may differ.", "VASP then ran HSE06 on six of the defect's structures and on the perfect cell, with the atoms held. Those are the states that were stable in r²SCAN or might become so, and the hybrid hasn't tested any other charge. The valence-band top is the perfect cell's highest level, moved by HSE06's own step from its k-point to the true top, and the gap of 0.8 eV is HSE06's by our DFT code. The step from the perfect cell's highest filled level to the valence-band top is 0.12 eV, by two HSE06 runs in our DFT code on r²SCAN's structures: the perfect supercell at its one k-point, and the crystal's own cell on a k-mesh. Having only one k-point shifts that level, usually downwards through the exact exchange, and counting the step from it cancels that error.", "A hybrid can put a charge's structures and spins in another order than r²SCAN does, and tends to favour bonds between anions. So any other one that r²SCAN had relaxed was to be repeated too, if by r²SCAN's differences of energy it would come within 0.2 eV of being stable in HSE06, within 0.5 eV at a charge that HSE06 hadn't yet run, or within 0.8 eV where it has more such bonds than r²SCAN's choice. That added two runs, at a charge of +2 and 0, but none of them changes the stable states. One further state at a charge of +3 was left out, since r²SCAN holds its carriers only loosely. It may be stable all the same.", "As the Fermi level rises through the gap, the defect's charge goes from +2 to −2. (+2/−2) lies 0.11 eV above the valence-band top and 0.71 eV below the conduction-band bottom. It takes more than one electron at once (negative U), and there the charge +1 lies 0.18 eV higher, 0 lies 0.16 eV higher by a hydrogen-like estimate and −1 lies 0.07 eV higher by a hydrogen-like estimate.", "Counting from the valence-band top, the study from r²SCAN's energies, in the same gap, has (+2/−1) at 0.04 eV; (−1/−2) shallow, about 0.04 eV from the valence-band top by a hydrogen-like model.", "At a charge of −2, its 4 nearest Ge (at first 3.00 to 3.10 Å away) move about 0.15 Å outwards, and its 2 nearest Sr (at first 3.59 Å away) move about 0.3 Å inwards. At a charge of +2, one Ge atom nearby moves 3.1 Å, into the empty site, and then has 3 Ge at 2.69 to 3.00 Å and 1 Ca at 3.22 Å.", "In HSE06 some of the charge is in a band at a charge of −1, so that state is left out.", "At a charge of 0 or above, the vacancy's holes can bond the anions around it in many ways. So further starting structures brought those anions together, or moved one towards the empty site. The most promising new structures, if any, were also relaxed in r²SCAN, and count where it finds them clearly lower. A still lower one isn't ruled out. That near the valence-band top, and at so high a charge, (+2/−2) may not lie in the gap at all, given the error of the correction for the cell's size.", "These further numbers aren't settled. A state at a charge of −1 isn't counted, since some of the charge is in a band. If it is counted, then by HSE06's own states, at +4, +2, +1, 0, −1 and −2, (+2/−1) lies 0.06 eV above the valence-band top, and (−1/−2) lies 0.23 eV above the valence-band top. The energy of so spread a hole depends on the cell. At its one k-point, the perfect crystal's highest filled level lies 0.12 eV below the valence-band top, and the hole gains up to 0.09 eV by exchange with itself.", "At a charge of +2 it has in effect become Ge on Ca's site beside a vacancy of Ge. No barrier to that change was calculated, so a plain vacancy may persist, with other levels. Only the nearest neighbours are listed, so longer bonds may be left out.", "A charge of −1 came out stable in r²SCAN, and here its energy is only an estimate, so the level that skips it may be false.", "The remaining notes are on the crystal's structure and ground state.", "At its size, the gap in r²SCAN is typically 20 to 40% too narrow, by our tests, and can be under half the real one."]}, "run_times": {"this_property": ["Our DFT code, r²SCAN single point (12 atoms, 45 k-points): 31 s on 4 vCPUs (Intel Xeon).", "Our DFT code, HSE06 single point with band energies (12 atoms, 54 k-points, bands at 2 k-points): 3.1 min on 16 vCPUs (AMD EPYC).", "Our DFT code, r²SCAN single point with band energies (12 atoms, 72 k-points, bands at 4 k-points): 28 s on 4 vCPUs (Intel Xeon).", "Our DFT code, r²SCAN DFPT Γ-point phonons, permittivity and Born charges with their ground state (12 atoms, 108 k-points, further k-points of its own for the field's response): 2.1 min on 16 vCPUs (AMD EPYC).", "pydefect, finite-size charge corrections, 37 runs: 2 to 4 s each on 4 vCPUs, summing to 84 s.", "Our DFT code, HSE06 single point of the perfect supercell for the step to the valence-band top (48 atoms, 1 k-point): 58 s on 16 vCPUs (Intel Xeon).", "Our DFT code, HSE06 single point with band edges for the step to the valence-band top (12 atoms, 60 k-points): 74 s on 16 vCPUs (Intel Xeon).", "Its runs, timed or not, include those on the perfect crystal, and the semilocal search for the defect's structures."]}}